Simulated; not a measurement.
{"formula": "BiF3", "space_group": "Cmcm", "property": "Bader charges", "method": {"name": "r²SCAN, with Bader's analysis of the density", "program": "our DFT code", "known_error": "In our tests on over 100 crystals, our DFT code's and VASP's mean charges of an element differed by 0.01 e in the median, and by about 0.3 e at most, in perchlorates, where our DFT code's match a calculation with all the electrons."}, "notes": ["A Bader charge is not an oxidation state: in a salt it's usually smaller, and in an alloy it also counts how the atoms share the space.", "Our own script averages the atoms' charges, and gives any maximum of the density on a bond between two like atoms of a non-metal or metalloid to those atoms.", "The values leave out spin–orbit coupling.", "The remaining notes are on the crystal's structure and ground state.", "The crystal's relaxation began in space group Ama2 with 8 atoms in the primitive cell, and ended within 0.03 Å of the higher symmetry of space group Cmcm.", "Without spin–orbit coupling, the gap in r²SCAN of a compound of Pb, Bi or Po can be far wider than the real one, as it is in PbTe and Bi₂Te₃.", "With spin–orbit coupling a gap in r²SCAN is usually too narrow, so it needn't be nearer the real one than the gap without."], "caution": "The crystal's structure or ground state is in some doubt; see the notes after the results.", "structure": {"cell": {"a": 3.818, "b": 7.868, "c": 7.248}, "sites": [["Bi", "4c", 0, 0.2494, 0.25], ["F", "4c", 0, 0.968, 0.25], ["F", "8f", 0, 0.3358, 0.5732]], "relaxed_in": "r²SCAN", "starting_structure": "a guess, made by putting other elements into another crystal's structure, and relaxing or resizing it with learned potentials"}, "values": {"mean_charges_e": {"Bi": 2.3, "F": -0.77}, "mean_basin_volumes_Å3": {"Bi": 15.8, "F": 12.9}}, "ground_state": {"method": "r²SCAN", "program": "our DFT code", "energy_above_hull_meV_per_atom": 10, "magnetic_order": "none"}, "notes_on_the_results": {"notes": ["The remaining notes are on the crystal's structure and ground state.", "The crystal lies 10 meV per atom above another structure of this formula, in space group Pnma."]}, "run_times": {"this_property": ["Our DFT code, r²SCAN single point with Bader charges (8 atoms, 400 k-points): 17 s on 4 vCPUs (Intel Xeon)."]}}